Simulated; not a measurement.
{"formula": "CrV16O41", "space_group": "Pmm2", "property": "orbital make-up of the electronic states", "method": {"name": "r²SCAN+U+rVV10 (U = 1 eV on Cr and 1 eV on V), with Löwdin's projections of the states", "program": "our DFT code", "known_error": "In our tests on eleven compounds of Cr to Ni, VASP's U, which acts on other orbitals than our DFT code's, gave the d states 1 to 9 points more of the valence edge, in one made the lowest empty state another band's, and moved the d states' centre up by up to 0.4 eV and the anion's p down by up to 0.6 in the five where those were compared, while another choice of orbitals often changes a share by 10 to 60% of itself."}, "notes": ["Our DFT code projects the states on free atoms' orbitals, made orthogonal by Löwdin's method, and our own script averages over energy, so counts and shares are approximate.", "A shell's centre is the mean energy of the middle 80% of its filled states, over all its element's atoms, and its marks are the means around their 10% and 90% points. Its count includes its share of the bonds, so a formally empty shell has one too.", "What a shell has below the lowest energy that is counted, as in the 2s bands of N, O and F, is left out, so its count can be short.", "Energies are from the valence-band top, and states are counted down to −12 eV. A shell may have gaps between its marks, so its centre is a mean and needn't be a level. Weight in a distant band can pull a mark far out, and the centre too.", "The U lowers the filled states of the shell that it acts on and raises the empty ones, so these figures depend on its size.", "The shares of the highest filled and the lowest empty state are means over any states that are degenerate with them. Those within 0.3 eV can differ, since a flatter band nearby can outweigh that state.", "The rest of the states lies in shells that aren't named, such as most elements' outer s, or in no orbital, as between the atoms. Most metals' empty p shells aren't projected on, so their neighbours' counts and shares take in part of that weight.", "The remaining notes are on the crystal's structure and ground state.", "In our tests on oxides, the gap in r²SCAN with a U missed measured ones by 0.5 eV on average, and was about as often too wide as too narrow.", "r²SCAN+U+rVV10 can choose the wrong magnetic order, or give one to a crystal that really has none."], "caution": "The crystal's structure or ground state is in some doubt; see the notes after the results.", "structure": {"cell": {"a": 11.517, "b": 14.336, "c": 4.299}, "sites": [["Cr", "1a", 0, 0, -0.0038], ["V", "2e", 0.3508, 0, 0.0195], ["V", "2f", 0.3524, 0.5, 0.0152], ["V", "4i", 0.1494, 0.3769, 0.2451], ["V", "4i", 0.1581, 0.1319, 0.2745], ["V", "4i", 0.3519, 0.2522, 0.0266], ["O", "1a", 0, 0, 0.635], ["O", "1c", 0.5, 0, 0.109], ["O", "1d", 0.5, 0.5, 0.1266], ["O", "2e", 0.1588, 0, 0.1365], ["O", "2e", 0.3475, 0, 0.6525], ["O", "2f", 0.1841, 0.5, 0.1327], ["O", "2f", 0.3548, 0.5, 0.6489], ["O", "2g", 0, 0.1212, 0.1496], ["O", "2g", 0, 0.3768, 0.1428], ["O", "2h", 0.5, 0.2465, 0.1397], ["O", "4i", 0.1486, 0.3777, 0.6119], ["O", "4i", 0.1559, 0.1372, 0.6417], ["O", "4i", 0.1842, 0.255, 0.1409], ["O", "4i", 0.3189, 0.1222, 0.1336], ["O", "4i", 0.323, 0.3759, 0.1267], ["O", "4i", 0.3563, 0.2511, 0.6607]], "relaxed_in": "r²SCAN+U+rVV10 (U = 1 eV on Cr and 1 eV on V)", "starting_structure": "a calculated one from the Materials Project"}, "values": {"filled_shells": {"Cr 3d": {"electrons_per_atom": 3.9, "centre_eV": -5.02, "lower_mark_eV": -7.1, "upper_mark_eV": -1.9}, "V 3d": {"electrons_per_atom": 2.9, "centre_eV": -5.0, "lower_mark_eV": -6.6, "upper_mark_eV": -2.6}, "O 2p": {"electrons_per_atom": 4.7, "centre_eV": -4.33, "lower_mark_eV": -6.5, "upper_mark_eV": -2.5}}, "shares_within_0.3_eV_of_the_valence_band_top_percent": {"V 3d": 74, "O 2p": 18, "Cr 3d": 7, "the rest": 1}, "shares_within_0.3_eV_of_the_conduction_band_bottom_percent": {"V 3d": 85, "O 2p": 13, "Cr 3d": 1, "the rest": 2}, "shares_of_the_highest_filled_state_percent": {"V 3d": 68, "O 2p": 22, "Cr 3d": 9, "the rest": 1}, "shares_of_the_lowest_empty_state_percent": {"V 3d": 89, "O 2p": 10, "the rest": 1}, "other_spins_edge_below_the_valence_band_top_eV": 1.98, "other_spins_edge_above_the_conduction_band_bottom_eV": 0.05, "top_and_bottom_have_opposite_spins": false}, "ground_state": {"method": "r²SCAN+U+rVV10", "program": "our DFT code", "energy_above_hull_meV_per_atom": 62, "magnetic_order": "ferromagnetic", "kind_of_order_is_decided_in_this_method": false}, "notes_on_the_results": {"notes": ["The remaining notes are on the crystal's structure and ground state.", "The magnetic order is undecided, since the lowest states are too close to rank with confidence.", "The electrons with a U may settle in several states, and this is the lowest that a search found in this cell."]}, "run_times": {"this_property": ["Our DFT code, r²SCAN+U+rVV10 single point with density of states (58 atoms, 63 k-points, 260-point k-mesh for the density of states, spin-polarised): 6.9 min on 16 vCPUs (AMD EPYC)."]}}